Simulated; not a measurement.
{"series": "Selective deposition: Hf(MeCp)₂Me₂ [dimethylbis(methylcyclopentadienyl)hafnium], after each inhibitor, on two surfaces. The first is bare Ru(0001), and the second is amorphous HfO₂ with 6.7 OH per nm²", "what_changes": "the inhibitor", "about": "These values are gathered from the members' own records, and the series may have further members that aren't given here. A pair of members is compared in the methods that have both. The methods disagree on it if two put it in opposite orders, each by more than any stated margin, and it's otherwise too close to tell if one is within that margin. Signs are counted likewise. A percentage is null where the mean size is within the margin. Agreement between methods doesn't show that they're right.", "quantities": [{"quantity": "the inhibitor's binding energy on the first clean surface less that on the second, in eV, which is negative where the first binds it more strongly", "methods_and_checks": ["Plane-wave PAW DFT, on periodic slabs. Learned potentials quenched any glass and proposed the poses and paths, and r²SCAN+rVV10 refined the lowest, so it gives the structures, bond lengths and charges. The other functionals' energies are single points on those structures, with hybrids only where the slab has a gap. A lower pose or path may exist, and only a few sorts of first reaction were searched. This method's transition states missed our check against measurements: r²SCAN+rVV10 put 18 of 19, mostly of small molecules on silicon and metals, lower against the gas than experiments do, and was off by 0.38 eV on average (76% of their mean size, or 3.7 decades in a rate at 250 °C), and rev-vdW-DF2 by 0.30 eV (59%). A second check judged r²SCAN+rVV10's mean errors by pass marks that we fixed beforehand. Its measurements are mostly of small molecules, and its desorptions mostly of weakly bound ones, near 200 K. The 55 free-energy barriers to desorption from metals were 22% off, mostly too high, which passes, but is no better than guessing one value for all (rev-vdW-DF2 was 30% off, mostly too low, and misses). Without Au and Ag r²SCAN+rVV10's error is 32%, which would miss. The 31 on bare oxides and graphite were 18% off, which passes (rev-vdW-DF2 was 29% off, and misses). The 20 prefactors of desorption were 1.5 decades off, mostly too high, which only just passes, but is no better than guessing one value for all. The 16 free-energy barriers to a first reaction on metals were 26% off, mostly too low, which misses (rev-vdW-DF2 was 26% off, mostly too low, and misses). The 14 free-energy barriers to a layer's decomposition on metals were 51% off, mostly too high, which misses, and is no better than guessing one value for all (rev-vdW-DF2 was 50% off, and misses). The worst was four times too high, in a perfect layer that left its fragments no free site, and 3 more layers gave no value. The 10 chances that a precursor reacts at a collision were 4.2 decades off, too high in 8, which misses, and is no better than guessing one value for all (rev-vdW-DF2 was 4.0 decades off, too high in 8, and misses). About half of those references are our estimates from the dose that saturates a face, whereas the calculation is for its best site. The 12 chances that H₂ or CH₄ reacts at a collision with a metal were 1.6 decades off, too high in 12, which passes (rev-vdW-DF2 was 1.0 decades off, too high in 10, and passes). The 43 full layers' densities were 27% off, which misses. On metals the outcome was right for 42 of 43 molecules that react on heating, and 18 of 27 that leave whole, which misses. Another 5 of its slowest cases hadn't ended. No rate was checked for a precursor of Mo, Ru or Hf, on a native oxide, or for any precursor on a layer. These are calculated steps on ideal slabs, and no forecast of whether or where a film grows, even where the methods agree. A rule that we built on such steps called 22 of 50 published cases of selective deposition rightly (44%), where always saying “no selectivity” gets 25."], "members": [{"member": "BuSH [butanethiol]", "r²SCAN+rVV10": -0.98, "rev-vdW-DF2": -0.82, "optB88-vdW": -0.54}, {"member": "SiMe₃(NMe₂) [(dimethylamino)trimethylsilane]", "r²SCAN+rVV10": -0.28, "rev-vdW-DF2": -0.22, "optB88-vdW": 0.03}, {"member": "aniline", "r²SCAN+rVV10": -2.08, "rev-vdW-DF2": -1.85, "optB88-vdW": -1.33}], "agreement": {"margin": 0.05, "all methods": {"on_each_member's_sign": {"agree": 2, "disagree": 0, "too_close_to_tell": 1}, "on_each_pair's_order": {"agree": 3, "disagree": 0}}, "rev-vdW-DF2 against r²SCAN+rVV10": {"on_each_member's_sign": {"agree": 3, "disagree": 0}, "on_each_pair's_order": {"agree": 3, "disagree": 0}, "mean_difference": 0.15, "mean_absolute_difference_as_percent_of_the_mean_size": 13.5, "mean_absolute_difference_in_changes_between_members_as_percent_of_their_mean_size": 9.4}, "optB88-vdW against r²SCAN+rVV10": {"on_each_member's_sign": {"agree": 2, "disagree": 0, "too_close_to_tell": 1}, "on_each_pair's_order": {"agree": 3, "disagree": 0}, "mean_difference": 0.5, "mean_absolute_difference_as_percent_of_the_mean_size": 44.9, "mean_absolute_difference_in_changes_between_members_as_percent_of_their_mean_size": 24.4}}}]}